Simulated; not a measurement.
{"formula": "CaW2Al4", "space_group": "I4/mmm", "property": "electric field gradients and quadrupole couplings", "method": {"name": "r²SCAN", "program": "dft", "known_error": "In our tests on 74 crystals, 83 quadrupole couplings of various elements lay typically 10% from the measured ones, and within 25% four times in five, though small ones can be far off."}, "notes": ["The gradients are for atoms at rest. Vzz is the tensor's principal value of largest size. A coupling is the size of eQVzz/h, for the isotope's tabulated quadrupole moment Q (Stone, IAEA, INDC(NDS)-0833, 2021).", "Spin–orbit coupling is left out, which can move the gradients at and beside W. In our tests it moved some heavy elements' by next to nothing, and Bi's in Bi₂Se₃ by over half.", "We haven't compared a gradient at W with measurement, so the known error doesn't cover it."], "caution": "Some of these results are doubtful; see the notes after them.", "structure": {"cell": {"a": 6.739, "c": 5.324}, "sites": [["Ca", "2a", 0, 0, 0], ["W", "4d", 0, 0.5, 0.25], ["Al", "8h", 0.3041, 0.3041, 0]], "relaxed_in": "r²SCAN", "starting_structure": "a calculated one, made by putting other elements into a structure from the Materials Project or the Crystallography Open Database and relaxing it with the learned potential PET-OMat"}, "values": {"sites": {"Ca": {"Vzz_1e21_V_per_m2": 0.51, "asymmetry": 0.0, "isotope": "43Ca", "quadrupole_coupling_size_MHz": 0.508, "highest_NQR_line_MHz": 0.109}, "W": {"Vzz_1e21_V_per_m2": -32.3, "asymmetry": 0.0}, "Al": {"Vzz_1e21_V_per_m2": -3.23, "asymmetry": 0.49, "Vzz_axis": "at right angles to c", "isotope": "27Al", "quadrupole_coupling_size_MHz": 11.4, "highest_NQR_line_MHz": 3.29}}}, "ground_state": {"method": "r²SCAN", "program": "dft", "energy_above_hull_meV_per_atom": 46, "magnetic_order": "none"}, "notes_on_the_results": {"notes": ["By Löwdin's projections, Al's p orbital along the axis of Vzz holds 0.88 electrons, and the two across it 0.72 each on average. These counts move charge from anions to cations, so they compare only between sites with like neighbours, and to about 0.03 electron. In our tests an imbalance of under 0.2 electron followed the gradient poorly.", "At Ca and W, a coarser mesh of k-points may change the gradient by up to a quarter, or by 0.04 × 10²¹ V/m² where it is small."]}, "run_times": {"this_property": ["r²SCAN single point with electric field gradients (7 atoms, 16×16×16 k-mesh): 8 s on 16 vCPUs (AMD EPYC).", "r²SCAN single point with electric field gradients (7 atoms, 1,536 k-points): 14 s on 4 vCPUs (AMD EPYC).", "r²SCAN single point (7 atoms, 720 k-points): 8 s on 4 vCPUs (AMD EPYC).", "Together these used 3.6 vCPU-minutes."]}}